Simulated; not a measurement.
{"formula": "Na2LiAlH6", "space_group": "Fm-3m", "property": "effective masses", "method": {"name": "r²SCAN without spin–orbit coupling or phonons, as the bare bands' conductivity masses, averaged over each edge's carriers at 300 K", "program": "The DFT code and BoltzTraP2 26.3.1", "known_error": "In our tests against HSE06 with spin–orbit coupling, r²SCAN's mean masses were 8% off for the electrons of 12 semiconductors and 13% off for the holes of nine, which were mostly too light."}, "notes": ["The distance to the next band is the least at one k-point, among the states within 0.1 eV of the edge.", "The remaining notes are on the crystal's structure and ground state.", "The gap in r²SCAN is typically 20 to 30% too narrow, by our tests."], "values": {"electron_mass_mₑ": 0.51, "electron_density_of_states_mass_mₑ": 0.84, "effective_density_of_conduction_states_at_300_K_per_cm3": 1.9e+19, "conduction_bottom_at": "Γ", "distance_to_the_next_conduction_band_eV": 1.3, "hole_mass_mₑ": 0.67, "hole_density_of_states_mass_mₑ": 1.7, "effective_density_of_valence_states_at_300_K_per_cm3": 5.7e+19, "valence_top_at": "X", "distance_to_the_next_valence_band_eV": 2.29}, "structure": {"cell": {"a": 7.29}, "sites": [["Na", "8c", 0.25, 0.25, 0.25], ["Li", "4a", 0, 0, 0], ["Al", "4b", 0.5, 0.5, 0.5], ["H", "24e", 0.2617, 0, 0]], "relaxed_in": "r²SCAN", "starting_structure": "a calculated one from the Materials Project"}, "ground_state": {"method": "r²SCAN", "program": "dft", "energy_above_hull_meV_per_atom": 0, "magnetic_order": "none"}, "run_times": {"this_property": ["r²SCAN single point with band energies, 4 runs (10 atoms, 5×5×5 k-mesh): from 4 s (bands at 29 k-points) to 8 s (bands at 219 k-points) on 4 vCPUs (AMD EPYC), summing to 22 s.", "r²SCAN single point with band energies, 2 runs (10 atoms, 5×5×5 k-mesh, bands at 320 k-points): 4 to 6 s each on 16 vCPUs (AMD EPYC).", "BoltzTraP2, band interpolation and Boltzmann transport (10 atoms, 3 bands, 388 irreducible k-points): 17 s on 4 vCPUs (AMD EPYC).", "Together these used 5.3 vCPU-minutes."]}}